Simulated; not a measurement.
{"formula": "FeP2", "space_group": "Pnnm", "property": "point defect", "of": {"defect": "C on P's site"}, "method": {"name": "r²SCAN supercell at one k-point, searched from several starting structures in PBEsol, corrected for its size, and set against HSE06's band edges", "program": "VASP 6.6.1, with our DFT code for the band edges and the permittivity, and pydefect 0.10.1 for the correction", "known_error": "Twenty-four acceptors' levels were 0.26 eV from measured ones on average, and mostly too deep; formation energies were 0.5 eV off for Schottky and Frenkel pairs, nearly all in halides, and a like calculation of neutral oxygen vacancies was 0.8 eV off."}, "notes": ["Charges from +3 to −1 were calculated, in a supercell of 72 atoms whose images lie 9.9 Å apart. There, at one mean-value k-point, away from Γ, VASP relaxed 19 defect structures with PBEsol, and then, with r²SCAN, the best at each charge that the defect held. A relaxation stops, often at its first step in the second functional, once it is predicted to gain under 4 meV more in the first or 8 meV in the second, and that gain is counted. One that runs out of steps may have up to 50 meV left. The size correction (after Kumagai and Oba) uses a static permittivity of 27 to 37 by axis.", "Only the nearest neighbours are listed, so longer bonds may be left out. HSE06 may make the gap of a non-magnetic compound of Fe far too wide, as it does pyrite's by over 1 eV, so levels may lie nearer one edge or both than is given. The edges' error also passes into the formation energies of charged states, and of those with a shallow or localised carrier."], "caution": "Some of these results are doubtful; see the notes after them.", "structure": {"cell": {"a": 4.928, "b": 5.633, "c": 2.718}, "sites": [["Fe", "2a", 0, 0, 0], ["P", "4g", 0.1713, 0.3692, 0]], "relaxed_in": "r²SCAN", "starting_structure": "a calculated one from the Materials Project"}, "values": {"host_band_gap_eV": 1.57, "stable_charges": [2, 0, -1], "further_charges_may_be_stable": true, "transition_levels": [{"charges": "+2/0", "above_valence_band_eV": 0.77, "below_conduction_band_eV": 0.8}, {"charges": "0/-1", "above_valence_band_eV": 0.96, "below_conduction_band_eV": 0.61}], "formation_energy_with_fermi_level_at_valence_band_top_eV": {"+2": 1.79, "+1": 2.56, "0": 3.33, "-1": 4.29}, "formation_energy_with_fermi_level_in_mid_gap_eV": 3.33, "growth_for_these_energies": {"favours_the_defect": "most", "chemical_potentials_from_elements_at_0_K_eV": {"C": 0.0, "P": -0.4}, "in_equilibrium_with": ["elemental C", "solid FeP from the Materials Project"]}, "unpaired_electrons": {"+2": 1, "0": 1, "-1": 0}, "capture_of_a_carrier": {"charge_before": -1, "captures": "hole", "zero_phonon_line_eV": 0.96, "relaxation_energy_eV": 0.19, "mean_phonon_energy_meV": 50, "huang_rhys_factor": 3.7, "classical_barrier_to_nonradiative_capture_eV": 0.8, "emission_peak_if_radiative_eV": 0.77, "emission_width_at_300_K_eV": 0.26}}, "ground_state": {"method": "r²SCAN", "program": "our DFT code", "energy_above_hull_meV_per_atom": 0, "magnetic_order": "none"}, "notes_on_the_results": {"notes": ["Aligned by the mean electrostatic potential, HSE06's valence-band top lies 0.52 eV below r²SCAN's, and its conduction-band bottom 0.40 eV above r²SCAN's, whose gap is 0.65 eV with the supercell's settings. Unless it is said below, a deep level stays put while those edges move, so its depth changes by that edge's shift.", "The level (+2/0) takes more than one electron at once, but there the charge +1 lies 0.00 eV higher, so near that a negative U isn't shown.", "At a charge of −1, it has 3 P at 1.90 to 2.68 Å and 3 Fe at 2.15 to 2.22 Å, where P had 3 Fe at 2.24 Å and 3 P at 2.24 to 2.72 Å. At a charge of 0, with one unpaired electron and 67% of the atoms' spin on one Fe, it has 3 P at 1.90 to 2.69 Å and 3 Fe at 2.12 to 2.25 Å, where P had 3 Fe at 2.24 Å and 3 P at 2.24 to 2.72 Å. At a charge of +2, with one unpaired electron and 66% of the atoms' spin on two Fe, it has 3 P at 1.84 to 2.82 Å and 2 Fe at 1.89 Å, where P had 3 Fe at 2.24 Å and 3 P at 2.24 to 2.72 Å (of which 1 Fe is now 3.10 Å away), and lies 0.8 Å off the site.", "At a charge of −1 the defect can capture a hole from the valence-band top, which frees 0.96 eV. The atoms then move, by 0.8 amu^½ Å in mass-weighted distance, and give 0.19 eV to phonons, so the emission peaks at 0.77 eV. Of that relaxation, 0.04 eV is the correction for the cell's size, mostly for the ions' polarisation beyond it. The motion and its forces are only those within the cell. By the forces that set off that motion, the phonons' mean energy is 50 meV, and so the Huang–Rhys factor is 3.7. That makes the band 0.23 eV wide at half its height in the cold, and 0.26 eV at 300 K. The two states' parabolas cross 0.80 eV up, which is the classical barrier to capture without light. Any error in HSE06's gap passes into these energies. Stiff modes rule the phonons' mean energy, so the Huang–Rhys factor is a lower bound. In our tests in GaN, this method's emission peaks were 0.15 to 0.9 eV too low.", "With the Fermi level at the valence-band top, the formation energy is 4.79 eV at a charge of +3. By these runs that charge is never stable, and in a larger cell the defect may not keep it.", "The remaining notes are on the crystal's structure and ground state.", "At its size, the gap in r²SCAN is typically 20 to 40% too narrow, by our tests, and can be under half the real one."]}, "run_times": {"this_property": ["Our DFT code, r²SCAN single point (6 atoms, 108 k-points): 5 s on 4 vCPUs (AMD EPYC).", "Our DFT code, HSE06 single point with band energies (6 atoms, 250 k-points, bands at 5 k-points): 66 s on 16 vCPUs (AMD EPYC).", "Our DFT code, r²SCAN single point with band energies (6 atoms, 270 k-points, bands at 4 k-points): 5 s on 4 vCPUs (AMD EPYC).", "Our DFT code, r²SCAN DFPT Γ-point phonons, permittivity and Born charges with their ground state (6 atoms, 320 k-points, further k-points of its own for the field's response): 24 s on 16 vCPUs (AMD EPYC).", "pydefect, finite-size charge corrections, 39 runs: 2 to 5 s each on 4 vCPUs (AMD EPYC), summing to 1.9 min.", "Its runs, timed or not, include those on the perfect crystal, and any on an element, but not those behind its hull of competing phases."]}}